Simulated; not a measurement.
{"material": "Ta(110) on HfO₂(101) (tetragonal zirconia structure)", "family": "metal films on oxides and halides", "design": {"metal": "Ta(110)", "substrate": "t-HfO2(101)"}, "interface": "Ta(110) on HfO₂(101) (tetragonal zirconia structure)", "metal_structure": "bcc", "model": "A clean film on a clean face, at 0 K. It is strained to a common cell with at least six of its atoms to a layer, and never to a smaller one or a multiple of that, even where the two lattices match, so it usually meets the face at many different sites. The work of adhesion is the work to part them, or twice the metal's surface energy if that is less. The contact angle follows from it by the Young–Dupré equation.", "method": "r²SCAN+rVV10 with PAW at 450 eV, in the DFT code. The learned potential PET-MAD searched for the face's reconstruction and the film's placing, and DFT relaxed the lowest that it found, with the ceramic's lower half held and the film's outer layers rigid. There is no dipole correction. Each material's crystal and surface energy, and an insulator's band edges, were calculated once beforehand, and aren't among this design's timed runs.", "check_against_measurements": {"summary": "The work of adhesion was compared with published wetting, mostly read at second hand (Harding 1970, Ogino 1973, Li 1992, Gladkikh 2015, and others). Nearly all is of liquid drops, whose works were divided by 0.78, the median ratio of the liquids' measured tensions to the calculated surface energies. On 46 pairs, changes were 0.73 J/m² off, against 0.84 for predicting none, but changes of substrate alone were no better than predicting none, and Fe, Co and Ni on silica came out about 1 J/m² too low. So the least change is supported only for a change of metal. A single contact angle, fitted to all pairs, does better, at 0.60. Pairs that reacted in the laboratory were left out, though some are allowed here, such as Ti on MgO. The angle was not scored, and the height and the barrier are unchecked. Three pairs that were found later, on Y₂O₃ and BaTiO₃, were missed by 0.4 to 0.6 J/m², and leave those figures nearly as they are. Only 16 of the listed crystals were compared, so the rest are unchecked, as are films of Sb, Bi and compounds.", "properties": {"work of adhesion": {"bar": "missed, with an error in a change of 0.73 J/m² where at most 0.45 was allowed, and 73% of signs right where 80% were needed", "least_change_taken_as_resolved": "0.8 J/m²"}}, "failed": {"a work of adhesion's change between two substrates": "an error in a change of 0.68 J/m², against a bar of 0.45 and 0.60 for predicting no change"}}, "work_of_adhesion_J_per_m2": 2.31, "work_to_part_J_per_m2": 2.31, "work_to_part_before_sides_relax_J_per_m2": 3.72, "work_to_part_by_PET_MAD_J_per_m2": 1.76, "contact_angle_degrees": 101, "metal_surface_energy_J_per_m2": 2.86, "ceramic_surface_energy_mean_of_both_faces_J_per_m2": 1.57, "first_layer_above_highest_ceramic_atom_angstrom": 1.3, "first_layer_to_nearest_ceramic_atom": {"Ta–O": {"least_angstrom": 2.08, "mean_angstrom": 2.22}, "Ta–Hf": {"least_angstrom": 2.95, "mean_angstrom": 3.07}}, "area_angstrom2": 67.3, "film_principal_strains": [0.0134, -0.0392], "angle_as_laid_between_film_shortest_in_plane_bond_and_face_shortest_repeat_degrees": 14.1, "k_mesh": [4, 3, 1], "electron_barrier_with_HSE06_edges_eV": 2.0, "ceramic_HSE06_gap_on_its_mesh_eV": 6.36, "barrier_range_over_the_middle_atoms_eV": 0.41, "barrier_definition": "The bulk's HSE06 conduction edge, lined up on the electrostatic potential at the slab's middle atoms, less the slab's r²SCAN+rVV10 Fermi level. The range is the span of those atoms' line-ups. That span is between single sites of a thin, relaxed slab, and isn't the mean's error. In 101 test designs the innermost atoms alone moved the mean by at most about 0.25 eV.", "bulk_HSE06_and_r2SCAN_edges_seconds_on_16_CPUs": 11, "structure_relaxed_by_PET_MAD": {"cell_angstrom": [[-6.285, 3.569, 0.0], [-6.285, -7.137, 0.0], [0.0, 0.0, 27.668]], "elements": ["O", "O", "O", "O", "O", "O", "Hf", "Hf", "Hf", "Hf", "Hf", "Hf", "O", "O", "O", "O", "O", "O", "O", "O", "O", "O", "O", "O", "Hf", "Hf", "Hf", "Hf", "Hf", "Hf", "O", "O", "O", "O", "O", "O", "O", "O", "O", "O", "O", "O", "Hf", "Hf", "Hf", "Hf", "Hf", "Hf", "O", "O", "O", "O", "O", "O", "Ta", "Ta", "Ta", "Ta", "Ta", "Ta", "Ta", "Ta", "Ta", "Ta", "Ta", "Ta", "Ta", "Ta", "Ta", "Ta", "Ta", "Ta", "Ta", "Ta", "Ta", "Ta", "Ta", "Ta", "Ta", "Ta", "Ta", "Ta", "Ta", "Ta", "Ta", "Ta", "Ta", "Ta", "Ta", "Ta"], "positions_angstrom": [[-7.322, -1.971, 5.5], [-7.322, -5.54, 5.5], [-7.322, 1.598, 5.5], [-10.786, -3.613, 5.749], [-4.501, -0.045, 5.749], [-4.501, -3.613, 5.749], [-8.534, -3.506, 6.448], [-2.248, 0.063, 6.448], [-8.534, 0.063, 6.448], [-5.469, -5.418, 6.359], [-5.469, 1.719, 6.359], [-5.469, -1.849, 6.359], [-9.366, -1.778, 7.045], [-9.366, -5.347, 7.045], [-3.081, -1.778, 7.045], [-6.664, -3.693, 7.266], [-0.379, -0.125, 7.266], [-6.664, -0.125, 7.266], [-5.237, -5.47, 8.417], [-5.237, 1.667, 8.417], [-5.237, -1.901, 8.417], [-8.788, -3.569, 8.719], [-2.503, -0.0, 8.719], [-8.788, -0.0, 8.719], [-6.492, -3.569, 9.303], [-0.207, -0.0, 9.303], [-6.492, -0.0, 9.303], [-9.635, -1.784, 9.303], [-3.35, 1.784, 9.303], [-3.35, -1.784, 9.303], [-7.354, -1.883, 10.002], [-7.402, -5.364, 9.947], [-7.336, 1.841, 9.957], [-10.872, -3.732, 10.163], [-4.661, -0.089, 10.25], [-4.586, -3.601, 10.14], [-9.629, -1.84, 11.472], [-3.199, 1.744, 11.491], [-3.187, -1.882, 11.466], [-6.496, -3.747, 11.802], [-0.202, 0.169, 11.756], [-7.283, -0.03, 11.573], [-10.683, -3.701, 12.238], [-4.215, -0.064, 12.314], [-4.368, -3.482, 12.198], [-7.556, -1.892, 12.256], [-7.626, -5.348, 12.302], [-7.456, 1.874, 12.174], [-4.837, -5.806, 13.704], [-5.467, 1.564, 12.672], [-5.44, -1.656, 12.672], [-8.669, -3.542, 13.242], [-2.357, -0.15, 13.201], [-9.148, -0.257, 13.64], [-2.373, -1.799, 14.975], [-5.308, -1.506, 14.824], [-4.461, -4.211, 15.134], [-7.926, -0.906, 15.226], [-7.281, -3.739, 15.046], [-6.415, -6.507, 15.083], [-9.957, -3.454, 15.17], [-9.243, -6.239, 15.088], [-5.724, 1.397, 14.823], [-1.31, -0.634, 17.391], [-4.073, -0.253, 17.374], [-3.357, -2.993, 17.428], [-6.834, 0.208, 17.432], [-6.174, -2.596, 17.431], [-5.487, -5.408, 17.436], [-8.977, -2.225, 17.464], [-8.266, -4.996, 17.434], [-11.072, -4.642, 17.439], [-2.334, -1.824, 19.837], [-5.128, -1.428, 19.837], [-4.43, -4.203, 19.837], [-7.921, -1.031, 19.837], [-7.223, -3.807, 19.837], [-6.525, -6.582, 19.837], [-10.016, -3.41, 19.837], [-9.318, -6.186, 19.837], [-5.826, 1.348, 19.837], [-1.287, -0.635, 22.168], [-4.08, -0.238, 22.168], [-3.382, -3.014, 22.168], [-6.874, 0.158, 22.168], [-6.176, -2.617, 22.168], [-5.477, -5.393, 22.168], [-8.969, -2.221, 22.168], [-8.271, -4.996, 22.168], [-11.064, -4.6, 22.168]]}, "structure_relaxed_by_DFT": {"cell_angstrom": [[-6.285, 3.569, 0.0], [-6.285, -7.137, 0.0], [0.0, 0.0, 27.668]], "elements": ["O", "O", "O", "O", "O", "O", "Hf", "Hf", "Hf", "Hf", "Hf", "Hf", "O", "O", "O", "O", "O", "O", "O", "O", "O", "O", "O", "O", "Hf", "Hf", "Hf", "Hf", "Hf", "Hf", "O", "O", "O", "O", "O", "O", "O", "O", "O", "O", "O", "O", "Hf", "Hf", "Hf", "Hf", "Hf", "Hf", "O", "O", "O", "O", "O", "O", "Ta", "Ta", "Ta", "Ta", "Ta", "Ta", "Ta", "Ta", "Ta", "Ta", "Ta", "Ta", "Ta", "Ta", "Ta", "Ta", "Ta", "Ta", "Ta", "Ta", "Ta", "Ta", "Ta", "Ta", "Ta", "Ta", "Ta", "Ta", "Ta", "Ta", "Ta", "Ta", "Ta", "Ta", "Ta", "Ta"], "positions_angstrom": [[-7.322, -1.971, 5.5], [-7.322, -5.54, 5.5], [-7.322, 1.598, 5.5], [-10.786, -3.613, 5.749], [-4.501, -0.045, 5.749], [-4.501, -3.613, 5.749], [-8.534, -3.506, 6.448], [-2.248, 0.063, 6.448], [-8.534, 0.063, 6.448], [-5.469, -5.418, 6.359], [-5.469, 1.719, 6.359], [-5.469, -1.849, 6.359], [-9.366, -1.778, 7.045], [-9.366, -5.347, 7.045], [-3.081, -1.778, 7.045], [-6.664, -3.693, 7.266], [-0.379, -0.125, 7.266], [-6.664, -0.125, 7.266], [-5.237, -5.47, 8.417], [-5.237, 1.667, 8.417], [-5.237, -1.901, 8.417], [-8.788, -3.569, 8.719], [-2.503, 0.0, 8.719], [-8.788, 0.0, 8.719], [-6.492, -3.569, 9.303], [-0.207, 0.0, 9.303], [-6.492, 0.0, 9.303], [-9.635, -1.784, 9.303], [-3.35, 1.784, 9.303], [-3.35, -1.784, 9.303], [-7.37, -1.872, 9.917], [-7.412, -5.368, 9.871], [-7.346, 1.85, 9.893], [-10.885, -3.768, 10.139], [-4.65, -0.08, 10.224], [-4.578, -3.579, 10.124], [-9.644, -1.894, 11.407], [-3.158, 1.731, 11.464], [-3.155, -1.854, 11.44], [-6.542, -3.727, 11.7], [-0.218, 0.193, 11.716], [-7.328, -0.013, 11.468], [-10.693, -3.738, 12.217], [-4.178, -0.07, 12.317], [-4.354, -3.433, 12.202], [-7.586, -1.824, 12.253], [-7.616, -5.303, 12.305], [-7.442, 1.892, 12.176], [-4.836, -5.878, 13.667], [-5.478, 1.519, 12.499], [-5.452, -1.647, 12.528], [-8.661, -3.533, 13.215], [-2.304, -0.142, 13.248], [-9.091, -0.448, 13.533], [-2.379, -1.85, 14.92], [-5.294, -1.57, 14.727], [-4.472, -4.281, 15.027], [-7.883, -0.948, 15.156], [-7.264, -3.78, 14.998], [-6.444, -6.597, 14.996], [-9.986, -3.568, 15.08], [-9.303, -6.272, 15.073], [-5.719, 1.318, 14.716], [-1.332, -0.668, 17.309], [-4.101, -0.306, 17.321], [-3.383, -3.051, 17.336], [-6.836, 0.163, 17.364], [-6.187, -2.653, 17.344], [-5.494, -5.445, 17.353], [-8.975, -2.266, 17.374], [-8.281, -5.028, 17.37], [-11.101, -4.682, 17.355], [-2.349, -1.863, 19.696], [-5.142, -1.466, 19.696], [-4.444, -4.242, 19.696], [-7.936, -1.07, 19.696], [-7.237, -3.846, 19.696], [-6.539, -6.621, 19.696], [-10.031, -3.449, 19.696], [-9.332, -6.225, 19.696], [-5.84, 1.309, 19.696], [-1.301, -0.674, 22.026], [-4.095, -0.277, 22.026], [-3.396, -3.053, 22.026], [-6.888, 0.12, 22.026], [-6.19, -2.656, 22.026], [-5.491, -5.432, 22.026], [-8.983, -2.26, 22.026], [-8.285, -5.035, 22.026], [-11.078, -4.639, 22.026]]}, "notes_on_the_results": {"warnings": ["The ceramic's highest atom, from which the height is taken, is one O that stands 0.57 Å higher than the top of the bare face. It needn't have risen alone."]}, "run_times": ["search of a film's placings with PET-MAD (90 atoms): 73 s on 16 vCPUs (AMD EPYC).", "r²SCAN+rVV10 relaxation of a slab, 5 runs (36 to 90 atoms): 52 to 707 s each on 16 vCPUs (AMD EPYC, Intel Xeon).", "r²SCAN+rVV10 levels of a slab (90 atoms): 74 s on 16 vCPUs (AMD EPYC)."]}